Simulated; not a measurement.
{"formula": "NaGe3P3", "space_group": "Pmc2_1", "property": "relaxed structure and ground state", "method": {"name": "r²SCAN", "program": "ABINIT 10.8.3", "in_general": "The crystal is relaxed with density functional theory in ABINIT, a plane-wave PAW code, using r²SCAN, a meta-GGA functional, with spin. DFT starts from a learned potential's guess (PET-MAD or PET-OMat) where that lies near the starting structure, and from the starting structure too where the guess goes far. A few collinear magnetic orders are tried wherever a moment survives, and the relaxation keeps the starting symmetry unless such an order lowers it. All this is at 0 K, for perfectly ordered crystals, without zero-point energy, spin–orbit coupling, a Hubbard U or long-range dispersion forces. ABINIT's PAW files are the JTH set, which was made with PBE."}, "structure": {"cell": {"a": 3.633, "b": 8.423, "c": 10.448}, "sites": [["Na", "2a", 0, 0.1345, 0], ["Ge", "2a", 0, 0.2051, 0.2853], ["Ge", "2a", 0, 0.5023, 0.8511], ["Ge", "2b", 0.5, 0.3166, 0.5858], ["P", "2a", 0, 0.2723, 0.7215], ["P", "2b", 0.5, 0.1288, 0.4226], ["P", "2b", 0.5, 0.4344, 0.9879]], "relaxed_in": "r²SCAN", "starting_structure": "a measured one from the Crystallography Open Database", "before_relaxation": {"space_group": "Pmc2_1", "cell": {"a": 3.628, "b": 8.407, "c": 10.332}, "sites": [["Na", "2a", 0, 0.13, 0], ["Ge", "2a", 0, 0.2058, 0.277], ["Ge", "2a", 0, 0.4969, 0.8549], ["Ge", "2b", 0.5, 0.3148, 0.588], ["P", "2a", 0, 0.2654, 0.7242], ["P", "2b", 0.5, 0.1288, 0.423], ["P", "2b", 0.5, 0.4323, 0.9948]]}}, "values": {"volume_Å3_per_atom": 22.84, "density_g_per_cm3": 3.47, "formation_energy_eV_per_atom": -0.221, "band_gap_eV": 1.39, "least_direct_gap_eV": 1.71, "magnetic_order": "none"}, "measured": ["Measured at 93 K: a = 3.628 Å, b = 8.407 Å and c = 10.332 Å (Feng et al., Dalton Transactions, 2011; COD 7017702). The relaxed volume is 1.4% larger. In the measured cell, the relaxed fractional coordinates put every atom within 0.10 Å of its measured place. One Ge atom's nearest Na in the measured crystal lies at 2.93 Å, and in the relaxed one those two lie 3.04 Å apart. One Ge atom's nearest Ge in the measured crystal lies at 2.63 Å, and in the relaxed one those two lie 2.56 Å apart. Either the calculation or the measurement may be at fault, since published coordinates are often much less sure than the cell."], "notes_on_the_results": {"notes": ["Relaxed NaGe₃P₃: space group Pmc2_1, 14 atoms in the primitive cell, 22.84 Å³ per atom, 3.47 g/cm³", "Neighbours: Na has 5 P (2 at 2.98, 2 at 3.11 and 1 at 3.13 Å) and 1 Ge at 3.04 Å. Ge1 has 2 P at 2.40 Å, 1 Ge at 2.56 Å and 1 Na at 3.04 Å. Ge2 has 3 P (1 at 2.36 and 2 at 2.38 Å) and 1 Ge at 2.56 Å [GeP₃, with angles of 98 and 99°]. Ge3 has 4 P at 2.33 Å [GeP₄ tetrahedron, angles 102 to 114°]. P1 has 3 Ge (2 at 2.33 and 1 at 2.36 Å) and 1 Na at 3.13 Å. P2 and P3 have 3 Ge at 2.33 to 2.40 Å and 2 Na at 2.98 to 3.11 Å. The shortest Na–Na distance is 3.63 Å.", "Formation energy: −0.221 eV per atom, from bcc Na (space group Im-3m), Ge (space group Fd-3m) and black P (space group Cmce; measured enthalpies usually start from red P or else from white P, which lies higher).", "Magnetism: no moments survive from a start with parallel spins.", "Band gap (r²SCAN): 1.39 eV, indirect, from the zone-boundary point k = (0, 0.5, 0) to the zone-boundary point k = (0.5, 0, 0). The least direct gap is 1.71 eV, at a point near k = (0, 0, 0.44). Here k is in the reciprocal axes of the conventional cell."]}, "run_times": {"this_calculation": ["ABINIT, r²SCAN single point, 2 runs (14 atoms): 4.5 min (72 k-points) and 5.0 min (16 k-points, spin-polarised, light settings) on 16 vCPUs (AMD EPYC).", "The learned potential PET-OMat, finite-difference Hessian to precondition DFT's relaxation (14 atoms): 9 s on 4 vCPUs (AMD EPYC).", "ABINIT, r²SCAN relaxation (14 atoms, 16 k-points, 4 steps): 11 min on 16 vCPUs (AMD EPYC).", "ABINIT, r²SCAN single point with band energies (14 atoms, 32 k-points, bands at 105 k-points): 11 min on 16 vCPUs (AMD EPYC).", "Together these used 8.5 vCPU-hours."]}}